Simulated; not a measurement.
{"formula": "Au2B2Se3S", "space_group": "C2", "property": "large polarons", "method": {"name": "r²SCAN, by Fröhlich's model and Feynman's solution of it, from the band masses, the Born charges and the vibrations at Γ", "program": "dft", "known_error": "In our tests on six simple semiconductors and halides, the electrons' coupling lay within 20% of the value that follows from measurements in five (listed by Devreese, arXiv:cond-mat/0004497) and was half of it in CuCl (whose measured phonon we took from memory), and holes, edges of d or f bands and compounds of Pb, Bi or Po weren't tested."}, "notes": ["Spin–orbit coupling is left out. Where an edge is made of the levels of Au or Se, other than s levels, it can change that carrier's mass severalfold, and the other values change with the mass.", "Masses are in electron masses, at the polar phonons' energy from each band edge, and α is the Fröhlich coupling. The model leaves out short-range forces, which can trap a carrier whatever its α.", "Here k is in the reciprocal vectors of the cell that is given.", "The remaining notes are on the crystal's structure and ground state.", "The gap in r²SCAN is typically 20 to 30% too narrow, by our tests."], "caution": "Some of these results are doubtful; see the notes after them.", "values": {"electron_frohlich_coupling": null, "electron_polaron_binding_meV": null, "electron_polaron_mass_m_e": null, "hole_frohlich_coupling": null, "hole_polaron_binding_meV": null, "hole_polaron_mass_m_e": null, "mean_longitudinal_polar_phonon_meV": null}, "structure": {"cell": {"a": 10.797, "b": 5.687, "c": 5.507, "beta": 120.98}, "sites": [["Au", "4c", 0.1133, 0, 0.7947], ["B", "4c", 0.1219, 0.5025, 0.3771], ["Se", "2a", 0, 0.69, 0], ["Se", "4c", 0.2313, 0.2325, 0.3024], ["S", "2b", 0, 0.3539, 0.5]], "relaxed_in": "r²SCAN", "starting_structure": "a guess, made by putting other elements into a structure that a learned potential had relaxed, and scaling its cell"}, "ground_state": {"method": "r²SCAN", "program": "dft", "energy_above_hull_meV_per_atom": 235, "magnetic_order": "none"}, "notes_on_the_results": {"notes": ["A vibration at Γ is imaginary, at 24i cm⁻¹, so the crystal would distort. That vibration's kinetic energy is 69% Au and 28% Se.", "ε∞ is 10.37. What follows is for the undistorted crystal, and leaves out any vibration that stays imaginary with the long wave's own field. By the others, 1/ε∞ − 1/ε₀, as a mean over directions, is 0.0241. The longitudinal polar modes that screen most lie between 5 and 74 meV. One mean stands for them only roughly. Of all this, only ε∞ counts as a value.", "Electrons, at Γ: the conductivity mass is 0.20, and α uses ⟨√m⟩² = 0.20. Summed over the polar modes, α is 0.34, and with a mean phonon of 18 meV the length √(ħ/2mω) is 32.3 Å. The polaron is bound by 6.2 meV, and its mass is 0.21. None of these numbers for the electrons counts as a value, since the crystal would distort.", "Holes, at a point near k = (0, 0.67, 0): the conductivity mass is 0.68, and α uses ⟨√m⟩² = 0.69. Summed over the polar modes, α is 0.63, and with a mean phonon of 18 meV the length √(ħ/2mω) is 17.4 Å. The polaron is bound by 11.6 meV, and its mass is 0.76. None of these numbers for the holes counts as a value, since the crystal would distort, and since in r²SCAN another valley at a point near k = (0.19, 0, −0.09), or a flat stretch of the band, lies within 0.05 eV of their edge, and the model leaves that out.", "With so narrow a calculated gap, ε∞ and a light band's mass can be far off, and the polarons' values with them.", "The remaining notes are on the crystal's structure and ground state.", "The crystal's relaxation moved far from the starting structure."]}, "run_times": {"this_property": ["r²SCAN DFPT Γ-point phonons, permittivity and Born charges with their ground state (8 atoms, 144 k-points, further k-points of its own for the field's response): 54 s on 16 vCPUs (AMD EPYC).", "r²SCAN DFPT Γ-point phonons with their ground state (8 atoms, 600 k-points): 53 s on 16 vCPUs (AMD EPYC).", "r²SCAN single point with band energies, 4 runs (8 atoms, 4×4×4 k-mesh): from 7 s (bands at 1 k-point) to 21 s (bands at 105 k-points) on 4 vCPUs (AMD EPYC), summing to 43 s.", "r²SCAN single point with band energies (8 atoms, 4×4×4 k-mesh, bands at 197 k-points): 12 s on 16 vCPUs (Intel Xeon).", "Together these used 35 vCPU-minutes."]}}